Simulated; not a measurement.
{"formula": "YCr6Ge6", "space_group": "Amm2", "property": "altermagnetism and spin splitting", "method": {"name": "r²SCAN", "program": "dft", "known_error": "Its classing of a given order agreed with a second analysis for all 137 antiferromagnets in our tests, so it is as sure as the calculated order and structure."}, "notes": ["The remaining notes are on the crystal's structure and ground state.", "r²SCAN can give a metal moments that are too large, or that the real one lacks, and can choose the wrong order.", "r²SCAN's large moments on Cr made several metals' volumes over 5% too large in our tests."], "caution": "The crystal's structure or ground state is in some doubt; see the notes after the results.", "values": {"is_altermagnet": false, "largest_spin_moment_within_a_sphere_μB": 2.83}, "structure": {"cell": {"a": 8.286, "b": 9.376, "c": 5.295}, "sites": [["Y", "2a", 0, 0, 0], ["Cr", "4c", 0.253, 0, 0.4798], ["Cr", "8f", 0.2508, 0.2437, 0.2621], ["Ge", "4c", 0.3473, 0, 0.9801], ["Ge", "4d", 0, 0.1619, 0.5073], ["Ge", "4e", 0.5, 0.1647, 0.5145]], "relaxed_in": "r²SCAN", "starting_structure": "a calculated one from the Materials Project"}, "ground_state": {"method": "r²SCAN", "program": "dft", "energy_above_hull_meV_per_atom": 0, "magnetic_order": "antiferromagnetic"}, "notes_on_the_results": {"notes": ["In the calculated order, spins are opposed in all of the Cr1–Cr2 pairs at 2.56 Å and in all of the Cr2–Cr2 pairs at 2.65 Å. An element's sites are numbered as they come in the structure. The real crystal's pattern can be another.", "It isn't an altermagnet, since a translation takes one spin's atoms to the other's, which makes the two spins' bands the same at every k-point. None of the orders that were searched is one.", "The remaining notes are on the crystal's structure and ground state.", "The crystal's relaxation began in space group P6/mmm with 13 atoms in the primitive cell, and didn't keep that symmetry.", "A non-collinear magnetic order, of which none was calculated, is likely to be lower."]}}